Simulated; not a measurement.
{"material": "amorphous SiO₂/largely crystalline HfO₂ with an oxide layer of 50% Nb and 50% Zr, at 10.9×10¹⁴ cations/cm²", "family": "thinner and thicker dipole layers between amorphous silica and largely crystalline hafnia", "design": {"dopant": "Zr", "codopant": "Nb", "share": 50, "cations": 12}, "added_cations_1e14_per_cm2": {"Nb": 5.44, "Zr": 5.44}, "method": "Learned potentials made this structure. NEP89 quenched the two films, and PET-MAD relaxed them, and then, with every mass set to 25 u, melted the middle of the stack at 5000 K, held it at 3200 K for 4.5 ps, cooled it to 1400 K in 9 ps and then to 100 K, and relaxed it. r²SCAN at 500 eV (PAW, Γ point, dipole correction) then relaxed it for up to 12 steps, towards 0.12 eV/Å. Atoms tagged 0 stayed where the potentials put them, and those tagged 2 moved as one body. The undoped stacks' and crystalline oxides' values were calculated beforehand in the DFT code, with the same PAW files. A threshold shift is the vacuum step of a blank, which is the same stack with a layer of HfO₂, less this stack's. The blank's layer has as many cations as this one. What HSE06 adds to the blank is taken from a blank with eight. No cell was tested for whether bonds still join the silica to the hafnia.", "check_against_measurements": "At this dose the method failed its check. With La, Al and Y, mean shifts from the blank were 0.37 V off, where predicting no shift gives 0.29, though the three came out in the measured order. From the stack with no layer, which wasn't the check's zero, they were 0.20 V off. The measured values were interpolated or scaled from other doses, and the other elements and quantities are unchecked at this one. No measured shift was compared for Nb. No measured shift was compared for Zr.", "limits": "There is no silicon channel, gate metal or fixed charge, and the layer was put at the interface by hand. The potentials have no explicit long-range electrostatics. PET-MAD's energies favour large dipoles more than r²SCAN's do, so it probably exaggerates differences between layers. The slab's free faces can set its gap. The melt's height is fixed by an assumed volume for each oxide, which the added thickness mostly repeats.", "note": "This is one small glass. Its step scatters from glass to glass by 0.6 to 1.2 V, depending on the layer, so only the mean of many is a prediction. A state's shares are as the DFT code divides it among the atoms, and another division would give other shares.", "zero_of_the_shifts": "The blank only adds HfO₂ to HfO₂, which should shift nothing, yet its vacuum step lies 0.41 ± 0.05 V from that of the stack with no layer, for an unknown cause. So the zero of these shifts is unsure by about that much, and those from the blank were mostly more negative than the measured ones. This layer's mean shift is negative from the blank and positive from the stack with no layer, so the calculation doesn't show which way it moves a threshold.", "threshold_shift_of_all_cells_V": {"mean": -0.252, "standard_error": 0.07, "cells": 127, "mean_from_the_stack_with_no_layer": 0.148}, "r2SCAN": {"vacuum_step_hafnia_less_silica_eV": -1.975, "slab_gap_eV": 3.386, "highest_filled_state_shares": {"Si": 0.03, "O": 0.96, "Hf": 0.0, "Nb": 0.01, "Zr": 0.01}, "lowest_empty_state_shares": {"Si": 0.0, "O": 0.31, "Hf": 0.01, "Nb": 0.65, "Zr": 0.04}, "threshold_shift_V": 0.222, "largest_force_left_eV_per_angstrom": 0.119, "dopants": {"Nb": {"effective_coordination_number": 4.68, "oxygen_bond_angstrom": 1.927, "share_of_its_oxygens_on_Si": 0.15, "share_of_its_oxygens_on_Hf": 0.23}, "Zr": {"effective_coordination_number": 5.67, "oxygen_bond_angstrom": 2.09, "share_of_its_oxygens_on_Si": 0.1, "share_of_its_oxygens_on_Hf": 0.41}}, "Si_O_Si_bridges": 45, "oxygens_on_one_Si": 6, "O_O_bonds": 0}, "structure_from_the_learned_potentials": {"cell_angstrom": [10.5, 10.5, 31.0], "elements": "Si O O O O O O O O O Si O Si O O Si Si Si O O O O Si O O O O O Si O O Si O O O Si Si O O O O O O O O Si O Si O O Si Si Si O Si Si Si Si O O Si O O Si O O O Si O O Si O O O Hf Hf Hf O O Hf Hf O O O O Hf O O O Hf O O Hf O O O Hf O O Hf Hf Hf O Hf O O O O Hf O Hf O O O Hf Hf O O O O Hf O Hf O Hf O O O O Hf O O O O O O O Hf O O O O Hf Hf O O O O Nb O Nb O O O O Nb O Nb Zr Nb O O O Nb O Zr O O O O O O Zr O Zr O Zr O O Zr O O O", "tags": "101111111000101100001001001001001111110001001000101111111000110011000111211211111111222211121212121221211221222221112122212122121222112111211222111111111111111111111111111111111111111", "positions_angstrom": [[6.65, 4.091, 11.421], [1.604, 3.578, 8.679], [9.139, 1.584, 9.63], [0.655, 2.721, 10.952], [7.412, 5.445, 11.999], [8.111, 9.713, 9.913], [5.327, 3.37, 12.099], [6.101, 4.558, 9.968], [5.562, 9.383, 10.613], [5.848, 6.997, 9.042], [1.526, 3.075, 7.146], [8.261, 9.441, 5.414], [8.005, 1.626, 12.488], [1.726, 1.472, 7.08], [9.846, 6.74, 11.865], [3.323, 6.137, 12.368], [8.939, 3.014, 6.061], [4.393, 4.19, 7.088], [9.164, 0.213, 7.538], [5.529, 4.785, 6.029], [4.497, 1.253, 10.432], [5.599, 0.946, 6.243], [9.341, 0.075, 5.92], [1.413, 2.969, 14.623], [7.541, 5.536, 7.599], [2.897, 3.779, 6.482], [9.685, 5.882, 18.344], [0.413, 10.182, 5.658], [8.28, 0.438, 8.858], [2.046, 7.13, 12.137], [4.138, 5.215, 8.32], [7.196, 8.347, 6.047], [1.121, 5.319, 10.497], [6.986, 5.959, 18.605], [0.646, 0.1, 10.265], [10.285, 1.38, 10.765], [1.466, 9.382, 9.558], [7.117, 0.294, 12.164], [1.435, 9.415, 7.898], [3.192, 10.084, 6.01], [8.231, 4.339, 5.357], [9.545, 1.171, 12.212], [5.116, 2.912, 7.783], [6.744, 0.899, 8.573], [8.358, 6.688, 9.8], [7.1, 5.345, 6.039], [7.702, 2.66, 7.084], [7.386, 6.855, 8.543], [2.969, 9.526, 10.158], [7.171, 6.848, 5.359], [1.628, 3.802, 10.251], [4.996, 5.712, 9.608], [4.087, 2.439, 11.488], [7.726, 2.891, 11.488], [4.4, 10.228, 9.861], [8.279, 6.728, 11.425], [7.076, 9.503, 11.165], [1.708, 10.411, 6.642], [7.702, 8.119, 7.576], [9.097, 1.572, 5.269], [1.869, 4.483, 14.249], [2.595, 4.717, 12.807], [4.488, 10.1, 8.239], [6.295, 1.896, 7.381], [0.821, 7.957, 9.991], [3.359, 1.735, 12.734], [5.653, 8.899, 6.064], [4.717, 10.113, 6.63], [10.487, 3.394, 6.571], [3.158, 3.454, 10.64], [0.81, 6.787, 11.125], [4.154, 6.075, 10.95], [4.662, 6.005, 25.731], [1.181, 5.983, 22.09], [5.278, 6.252, 20.205], [6.1, 9.508, 24.204], [10.409, 2.264, 20.23], [4.32, 4.459, 20.032], [8.955, 9.412, 21.794], [7.793, 0.702, 21.615], [2.573, 7.797, 21.594], [4.115, 10.396, 15.342], [8.969, 2.394, 21.867], [6.416, 5.994, 21.87], [2.22, 6.007, 25.68], [0.85, 2.507, 24.199], [9.912, 9.507, 25.731], [4.986, 0.758, 23.913], [3.783, 6.124, 21.845], [5.218, 2.496, 20.299], [9.248, 0.65, 20.105], [10.234, 7.757, 23.916], [5.131, 9.571, 20.319], [4.987, 7.756, 23.918], [4.565, 9.967, 18.24], [10.236, 4.258, 23.915], [10.376, 9.425, 20.252], [2.22, 2.507, 25.672], [6.57, 8.0, 20.008], [8.766, 4.256, 25.308], [6.103, 2.507, 24.209], [7.954, 4.119, 21.656], [9.912, 6.006, 25.731], [7.804, 7.747, 21.641], [3.688, 9.51, 21.828], [4.986, 4.256, 23.917], [2.261, 0.755, 23.717], [1.788, 4.89, 19.871], [0.851, 6.008, 24.205], [2.22, 9.511, 25.678], [3.514, 4.254, 25.305], [7.471, 2.51, 25.687], [7.514, 4.252, 23.724], [3.909, 0.799, 20.178], [2.73, 4.436, 21.632], [0.002, 6.029, 20.342], [7.513, 0.762, 23.724], [3.703, 2.627, 21.734], [7.513, 7.757, 23.723], [4.661, 9.506, 25.728], [3.514, 0.755, 25.303], [1.17, 2.474, 21.892], [6.1, 6.006, 24.207], [9.545, 4.158, 20.206], [3.515, 7.755, 25.306], [7.47, 9.51, 25.678], [6.389, 9.499, 22.07], [2.264, 4.258, 23.718], [1.125, 9.541, 22.051], [8.765, 7.756, 25.307], [9.914, 2.505, 25.728], [10.234, 0.756, 23.913], [6.911, 3.206, 17.141], [9.119, 7.7, 19.938], [4.661, 2.504, 25.731], [6.404, 2.532, 22.09], [2.298, 1.895, 16.597], [2.52, 0.773, 21.675], [7.471, 6.008, 25.68], [6.432, 0.759, 20.114], [8.958, 6.004, 21.771], [2.263, 7.756, 23.722], [0.851, 9.507, 24.203], [8.766, 0.756, 25.307], [1.526, 10.283, 14.59], [6.908, 0.655, 16.213], [4.273, 5.565, 17.422], [7.531, 8.11, 11.876], [0.747, 9.506, 16.041], [4.027, 7.786, 20.008], [8.593, 10.408, 16.812], [0.875, 7.678, 16.038], [9.47, 3.977, 16.331], [10.221, 0.996, 16.411], [5.252, 7.659, 15.963], [4.692, 5.939, 15.47], [1.297, 4.605, 17.114], [0.465, 2.786, 16.889], [5.404, 9.601, 16.498], [8.125, 7.398, 18.17], [8.526, 6.894, 16.434], [4.279, 6.538, 13.62], [9.515, 2.507, 18.303], [6.464, 2.846, 15.371], [6.12, 4.764, 15.093], [8.288, 4.139, 18.261], [1.916, 9.837, 17.418], [9.753, 9.372, 18.069], [9.18, 9.438, 15.442], [1.362, 0.458, 19.955], [7.655, 2.181, 13.988], [4.766, 2.386, 15.171], [2.84, 0.87, 18.331], [1.171, 7.767, 20.116], [3.039, 4.241, 18.234], [4.174, 2.551, 18.407], [10.361, 5.917, 16.198], [6.983, 3.695, 19.903], [0.584, 5.435, 14.43], [2.912, 1.349, 14.611], [1.427, 2.579, 18.704], [3.088, 4.894, 15.283], [7.261, 9.017, 17.566]]}, "structure_after_r2SCAN": {"cell_angstrom": [10.5, 10.5, 31.0], "elements": "Si O O O O O O O O O Si O Si O O Si Si Si O O O O Si O O O O O Si O O Si O O O Si Si O O O O O O O O Si O Si O O Si Si Si O Si Si Si Si O O Si O O Si O O O Si O O Si O O O Hf Hf Hf O O Hf Hf O O O O Hf O O O Hf O O Hf O O O Hf O O Hf Hf Hf O Hf O O O O Hf O Hf O O O Hf Hf O O O O Hf O Hf O Hf O O O O Hf O O O O O O O Hf O O O O Hf Hf O O O O Nb O Nb O O O O Nb O Nb Zr Nb O O O Nb O Zr O O O O O O Zr O Zr O Zr O O Zr O O O", "tags": "101111111000101100001001001001001111110001001000101111111000110011000111211211111111222211121212121221211221222221112122212122121222112111211222111111111111111111111111111111111111111", "positions_angstrom": [[6.686, 4.078, 11.38], [1.604, 3.578, 8.679], [9.158, 1.586, 9.61], [0.69, 2.701, 10.951], [7.446, 5.422, 11.977], [8.123, 9.709, 9.911], [5.366, 3.362, 12.061], [6.125, 4.559, 9.939], [5.574, 9.364, 10.614], [5.848, 6.997, 9.042], [1.526, 3.075, 7.146], [8.261, 9.441, 5.414], [8.051, 1.602, 12.419], [1.726, 1.472, 7.08], [9.866, 6.733, 11.859], [3.345, 6.084, 12.349], [8.939, 3.014, 6.061], [4.393, 4.19, 7.088], [9.164, 0.213, 7.538], [5.529, 4.785, 6.029], [4.557, 1.246, 10.395], [5.599, 0.946, 6.243], [9.341, 0.075, 5.92], [1.477, 2.839, 14.563], [7.541, 5.536, 7.599], [2.897, 3.779, 6.482], [9.846, 5.798, 18.208], [0.413, 10.182, 5.658], [8.28, 0.438, 8.858], [2.063, 7.074, 12.168], [4.138, 5.215, 8.32], [7.196, 8.347, 6.047], [1.15, 5.3, 10.51], [7.166, 5.845, 18.477], [0.669, 0.09, 10.233], [10.318, 1.368, 10.725], [1.493, 9.369, 9.549], [7.134, 0.278, 12.157], [1.435, 9.415, 7.898], [3.192, 10.084, 6.01], [8.231, 4.339, 5.357], [9.579, 1.13, 12.161], [5.116, 2.912, 7.783], [6.744, 0.899, 8.573], [8.368, 6.691, 9.793], [7.1, 5.345, 6.039], [7.702, 2.66, 7.084], [7.386, 6.855, 8.543], [2.988, 9.53, 10.162], [7.171, 6.848, 5.359], [1.657, 3.786, 10.247], [5.008, 5.706, 9.593], [4.138, 2.429, 11.439], [7.751, 2.865, 11.428], [4.424, 10.217, 9.854], [8.3, 6.72, 11.416], [7.088, 9.486, 11.156], [1.708, 10.411, 6.642], [7.702, 8.119, 7.576], [9.097, 1.572, 5.269], [1.992, 4.342, 14.2], [2.682, 4.629, 12.755], [4.488, 10.1, 8.239], [6.295, 1.896, 7.381], [0.871, 7.941, 10.007], [3.417, 1.712, 12.681], [5.653, 8.899, 6.064], [4.717, 10.113, 6.63], [10.487, 3.394, 6.571], [3.193, 3.426, 10.59], [0.837, 6.768, 11.134], [4.169, 6.062, 10.937], [4.878, 5.891, 25.574], [1.387, 5.864, 21.93], [5.456, 6.126, 20.048], [6.317, 9.394, 24.047], [10.587, 2.153, 20.084], [4.493, 4.339, 19.874], [9.156, 9.3, 21.65], [7.983, 0.592, 21.453], [2.774, 7.681, 21.435], [4.225, 10.268, 15.257], [9.163, 2.28, 21.706], [6.62, 5.875, 21.707], [2.436, 5.893, 25.522], [1.067, 2.393, 24.042], [10.129, 9.392, 25.573], [5.202, 0.644, 23.756], [3.985, 6.008, 21.686], [5.401, 2.39, 20.14], [9.436, 0.529, 19.946], [10.451, 7.643, 23.759], [5.317, 9.458, 20.165], [5.203, 7.642, 23.76], [4.738, 9.846, 18.1], [10.452, 4.144, 23.758], [10.569, 9.313, 20.112], [2.436, 2.393, 25.515], [6.755, 7.883, 19.847], [8.983, 4.141, 25.15], [6.32, 2.392, 24.052], [8.146, 4.017, 21.504], [10.129, 5.892, 25.573], [7.996, 7.636, 21.485], [3.886, 9.398, 21.677], [5.202, 4.141, 23.759], [2.478, 0.64, 23.56], [1.967, 4.774, 19.707], [1.068, 5.894, 24.047], [2.437, 9.396, 25.52], [3.73, 4.14, 25.148], [7.688, 2.395, 25.529], [7.73, 4.138, 23.566], [4.102, 0.688, 20.032], [2.924, 4.318, 21.468], [0.191, 5.919, 20.19], [7.73, 0.648, 23.566], [3.907, 2.515, 21.59], [7.729, 7.642, 23.566], [4.878, 9.392, 25.571], [3.73, 0.641, 25.145], [1.37, 2.371, 21.737], [6.317, 5.891, 24.049], [9.724, 4.055, 20.052], [3.732, 7.641, 25.149], [7.687, 9.396, 25.52], [6.592, 9.385, 21.909], [2.48, 4.144, 23.561], [1.328, 9.423, 21.896], [8.982, 7.642, 25.149], [10.131, 2.391, 25.57], [10.451, 0.642, 23.755], [7.058, 3.063, 17.063], [9.302, 7.598, 19.802], [4.878, 2.39, 25.574], [6.606, 2.414, 21.936], [2.479, 1.832, 16.497], [2.716, 0.662, 21.518], [7.688, 5.894, 25.522], [6.623, 0.646, 19.955], [9.166, 5.902, 21.631], [2.48, 7.642, 23.565], [1.067, 9.393, 24.046], [8.983, 0.642, 25.15], [1.65, 10.145, 14.494], [7.072, 0.524, 16.052], [4.414, 5.505, 17.335], [7.544, 8.097, 11.875], [0.898, 9.342, 15.945], [4.211, 7.672, 19.858], [8.754, 10.3, 16.663], [1.079, 7.518, 15.954], [9.586, 3.874, 16.226], [10.408, 0.856, 16.326], [5.434, 7.536, 15.862], [4.812, 5.831, 15.384], [1.405, 4.48, 16.996], [0.6, 2.667, 16.766], [5.568, 9.484, 16.348], [8.283, 7.316, 18.048], [8.661, 6.802, 16.308], [4.304, 6.478, 13.602], [9.669, 2.397, 18.175], [6.573, 2.744, 15.297], [6.226, 4.654, 15.01], [8.444, 4.042, 18.128], [2.077, 9.725, 17.299], [9.929, 9.208, 17.891], [9.329, 9.319, 15.297], [1.551, 0.345, 19.813], [7.772, 2.165, 13.922], [4.893, 2.239, 15.094], [3.032, 0.747, 18.189], [1.355, 7.655, 19.97], [3.19, 4.118, 18.055], [4.351, 2.438, 18.264], [10.484, 5.815, 16.077], [7.157, 3.591, 19.769], [0.714, 5.311, 14.336], [3.016, 1.217, 14.534], [1.585, 2.459, 18.565], [3.237, 4.689, 15.228], [7.43, 8.944, 17.463]]}, "run_times": ["melt and quench of 2 cells with the learned potential PET-MAD, 64 runs (183 atoms): 2,606 to 5,944 s each on 4 vCPUs (AMD EPYC, Intel Xeon).", "r²SCAN relaxation, 127 runs (183 atoms): 111 to 763 s each on 16 vCPUs (AMD EPYC, Intel Xeon).", "HSE06 single point, 4 runs (183 atoms): 611 to 882 s each on 16 vCPUs (AMD EPYC, Intel Xeon)."]}